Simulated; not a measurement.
{"film": "hydrogenated amorphous silicon carbide (SiC:H) with 42% H", "guest": "Zn", "charge": "0", "method": "Plane-wave PAW DFT in our DFT code, at Γ, in fixed periodic cells with one added atom of the guest. Many starts were proposed by a learned potential, and r²SCAN found every structure here, with a cutoff of 330 eV, coarse grids and a held total spin. Energies are single points at those structures, with a free spin and the program's search for lower electronic states, in r²SCAN, r²SCAN+rVV10 and PBEsol at 570 eV, and in HSE06 and DD-PBE0 at 510 eV. (The cutoffs are smooth, and the program's warnings quote their upper ends, 10% higher.) Another method may prefer another site, spin or path than r²SCAN's. DD-PBE0 is PBE0 with 1/ε∞ of exact exchange, here 0.24. A full shell with a wide gap was tested for a magnetic state only in r²SCAN. There is no spin–orbit coupling, and no thermal or zero-point term. A cell's highest filled and lowest empty Kohn–Sham levels are given where they lie at the guest, shifted for its images, which can put them outside the gap.", "cells": "The film is modelled by 5 periodic cells, with no surface, which were chosen from 12 for a low energy and a wide gap. Each was built from chosen groups, with no dangling bond, by Wooten, Winer and Weaire's bond switching on our own rough springs, at a chosen 1.95 g/cm³, so its chemistry is assumed, and a deposited film has more defects. The learned potential PET-MAD-S 1.6 then relaxed each, with or without a brief anneal, and kept whichever of 70 or more local disturbances lowered it, and r²SCAN+rVV10 relaxed it to zero stress. This record uses 3 of them.", "check_against_measurements": "This film and charge haven't been checked. In the method's main check, which it missed, singly charged ions' barriers in SiO₂ and As₂Se₃ were about a quarter too low. Six looser comparisons were from 56% too low to 31% too high, and four disputed or doubtful measurements were missed by factors of 2 to 9.", "known_errors": "Cells' barriers scatter by a median 21% of their mean. A missed chain leaves a barrier too high, and a missed site too low. Searched twice as hard from another seed, 11 barriers under 2.8 eV moved by a mean of 7% (37% at worst). Higher ones are usually too high: 11 moved by a mean of 12% (39% at worst), mostly downwards. The RPA, at r²SCAN's structures, differed from 113 full shells' barriers by a mean of 4%, and VASP's r²SCAN from 14 barriers by 1%. In cells four times as large, 9 barriers at charge +1 moved by a mean of 1.4%, and 3 other saddles weren't found again. Real films have rarer and deeper traps, and other defects, than a few small cells do.", "film_alone": {"atoms_in_a_cell": {"Si": 40, "C": 44, "H": 60}, "density_g_per_cm3": 1.98, "r²SCAN_permittivity_at_Γ_as_a_median_of_three_cells": {"static": 5.76, "optical": 4.25}, "gap_at_Γ_eV": {"r²SCAN": 3.09, "r²SCAN+rVV10": 3.06, "PBEsol": 2.67, "HSE06": 3.7, "DD-PBE0": 4.37}}, "definitions": "A cell's barrier is the highest top on the lowest chain of hops found that takes the guest from its lowest site to a site at least 10 Å away, and counts from the lowest site. The search, in r²SCAN, pulled the guest from the low sites in many directions, ran elastic bands between some of them, converged the saddles that mattered, and relaxed to both sides of each. The other methods were run only at the first site and r²SCAN's one or two highest tops, so they can miss their own highest. It's that atom's own barrier, with no field and no other defect. The charge is the whole cell's, and the barrier has no correction for its images. The film's strain energy is that of its atoms as they stand, with the guest taken away, over the untouched film. Its lasting change compares the last site with the first, each emptied and relaxed. Two of the film's atoms count as bonded up to 0.33 Å over their covalent radii's sum, unless both are Si, Ge, B or P and they share two or more N, O or C neighbours. A bond is listed as broken or made only if their distance also changes by over 0.5 Å, and a metal's contacts with metals, Si or Ge aren't listed.", "this_charge's_mean_energy_over_the_stablest_at_mid-gap_eV": {"r²SCAN": 0.0, "HSE06": 0.0}, "mean_barrier_eV": {"r²SCAN+rVV10": 2.24, "PBEsol": 1.93, "HSE06": 2.25, "DD-PBE0": 2.25}, "methods_spread_percent_of_r²SCAN's": 15, "methods_agree_on_the_cells'_order": true, "rates": {"about": "log₁₀ of the rate a second of such a move, from each method's mean barrier, with an assumed prefactor of 10¹³ a second, no field, and the film and the charge unchanged. An error of 0.2 eV is 1.5 powers of ten at 400 °C.", "100 °C": {"r²SCAN": -17.5, "r²SCAN+rVV10": -17.3, "PBEsol": -13.1, "HSE06": -17.4, "DD-PBE0": -17.4, "r²SCAN's_slowest_and_fastest_cells": [-25.4, -11.4]}, "400 °C": {"r²SCAN": -3.9, "r²SCAN+rVV10": -3.8, "PBEsol": -1.4, "HSE06": -3.8, "DD-PBE0": -3.8, "r²SCAN's_slowest_and_fastest_cells": [-8.3, -0.5]}}, "by_cell": {"cell 1": {"search": "2 paths that a learned potential proposed, 188 pulls (6 of them drawing together atoms of the film that had lost a bond) and 23 bands met 81 sites and 22 converged saddles, in 8,741 force calls, of which the last 3,678 gained little or nothing.", "barrier_eV": {"r²SCAN": 1.8, "r²SCAN+rVV10": 1.8, "PBEsol": 1.46, "HSE06": 1.77, "DD-PBE0": 1.76}, "r²SCAN": {"lowest_site": {"film's_bonds_changed": {"broken": {"C–H": 1}}, "neighbours_Å": "H 1.50, C 1.97", "cell's_moment_μB": 0, "film's_strain_energy_eV": 4.0, "atoms_within_3.6_Å_of_the_guest_xyz": "H -0.56 0.57 -1.26; C 0.82 -0.79 1.61; H -0.19 -2.57 -0.21; H -2.09 0.25 1.80; H -1.40 1.85 1.56; H 2.31 1.63 -0.36; Si 0.19 -2.55 1.25; Si 2.63 -0.34 1.12; H 0.59 2.65 1.01; C -1.53 1.05 2.30; Si 0.10 0.36 2.95; H -2.87 0.71 -0.51; H 2.50 0.57 -1.76; H 0.68 1.97 -2.39; H 2.98 -1.21 -0.02; C 2.87 1.40 0.55; H 0.44 -0.12 -3.35; H -2.02 -1.11 -2.55; Si 1.90 2.51 1.72"}, "highest_top": {"distance_from_the_lowest_site_Å": 4.2, "film's_bonds_changed_since_then": {"made": {"C–H": 1}}, "neighbours_Å": "none (the nearest is H at 2.20)", "cell's_moment_μB": 0, "film's_strain_energy_eV": 1.05, "atoms_within_3.6_Å_of_the_guest_xyz": "H -0.64 -1.91 0.89; H 1.36 1.22 -1.38; H -0.19 0.36 2.52; H 0.46 -2.11 -1.49; H -2.53 -0.38 -0.70; H -2.01 1.60 0.80; C 0.67 1.97 -1.75; H 1.05 -2.24 1.18; C 0.08 -2.18 1.67; Si -0.35 2.96 -0.47; H -2.44 -1.38 1.37; Si 0.17 -0.98 3.08; C -2.09 2.49 0.16; H 0.56 3.19 0.69; H 3.09 -0.33 1.13; C -3.03 0.05 -1.57; Si -0.32 1.46 -3.27"}, "hops": [{"top_eV": 1.78, "neighbours_at_the_top_Å": "H 1.57, H 1.82, H 1.96", "next_site_eV": 0.25, "neighbours_there_Å": "none (the nearest is H at 2.13)", "guest_moves_Å": 1.4, "film's_largest_move_Å": 2.4, "lesser_sites_passed": 1}, {"top_eV": 1.8, "neighbours_at_the_top_Å": "none (the nearest is H at 2.20)", "next_site_eV": 0.22, "neighbours_there_Å": "none (the nearest is H at 2.24)", "guest_moves_Å": 8.2, "film's_largest_move_Å": 0.1, "lesser_sites_passed": 2}, {"top_eV": 1.79, "neighbours_at_the_top_Å": "H 1.95, H 1.97, H 2.04, C 2.49, Si 2.62", "next_site_eV": 0.48, "neighbours_there_Å": "none (the nearest is H at 2.22)", "guest_moves_Å": 5.9, "film's_largest_move_Å": 0.2}], "film's_bonds_changed_at_the_end": {"made": {"C–H": 1}}, "lasting_change_in_the_film_eV": 0.0}}, "cell 2": {"search": "11 paths that a learned potential proposed, 176 pulls and 18 bands met 82 sites and 34 converged saddles, in 8,759 force calls, of which the last 3,830 gained little or nothing.", "barrier_eV": {"r²SCAN": 2.13, "r²SCAN+rVV10": 2.1, "PBEsol": 1.79, "HSE06": 2.09, "DD-PBE0": 2.09}, "r²SCAN": {"lowest_site": {"film's_bonds_changed": {"broken": {"Si–C": 1}}, "neighbours_Å": "C 1.94, H 2.02, Si 2.30", "cell's_moment_μB": 0, "film's_strain_energy_eV": 2.8, "atoms_within_3.6_Å_of_the_guest_xyz": "C -0.81 -0.14 -1.76; H 0.76 -1.87 -0.02; Si 1.96 0.62 1.04; H -0.37 -0.99 -2.30; H -1.89 -0.23 -1.76; H -2.24 1.29 -0.36; H 0.76 -0.84 2.50; H -0.66 2.77 -0.38; H -1.15 -2.31 1.33; Si -0.24 1.47 -2.50; H -2.78 -0.92 0.49; C 1.55 -2.60 -0.19; H -0.37 2.57 1.66; C 2.51 1.79 -0.40; C -0.12 2.93 -1.31"}, "highest_top": {"distance_from_the_lowest_site_Å": 2.6, "film's_bonds_changed_since_then": {"made": {"Si–C": 1}}, "neighbours_Å": "H 2.06, Si 2.65", "cell's_moment_μB": 0, "film's_strain_energy_eV": 1.19, "atoms_within_3.6_Å_of_the_guest_xyz": "H 1.18 1.69 0.16; H -1.46 1.46 0.65; H -0.03 -2.22 0.34; H 2.32 0.48 0.00; H 0.73 -1.26 2.02; H -0.95 -0.24 -2.44; Si -0.29 -0.31 2.61; C -2.45 1.04 0.48; H 2.45 -1.26 -0.22; C -0.96 -2.78 0.16; C 3.02 -0.33 -0.14; C -1.96 -0.63 -2.27; C 1.70 2.65 0.09; Si -2.92 0.65 -1.28; Si -1.95 -2.32 -1.38; H 2.06 1.38 2.45; H 1.04 3.31 0.67; C -1.86 -1.34 2.72; H -0.95 3.41 -0.41; Si -3.06 -0.23 1.85"}, "hops": [{"top_eV": 1.84, "neighbours_at_the_top_Å": "H 2.02, C 2.07, H 2.12, Si 2.72, Si 2.73", "next_site_eV": 1.77, "neighbours_there_Å": "H 1.85, C 2.11, Si 2.46, Si 2.60", "guest_moves_Å": 1.7, "film's_largest_move_Å": 2.1}, {"top_eV": 2.01, "neighbours_at_the_top_Å": "H 1.96, H 2.01, C 2.18, Si 2.45, Si 2.47", "next_site_eV": 0.73, "neighbours_there_Å": "H 1.89, H 2.11, H 2.13, Si 2.27, Si 2.38", "guest_moves_Å": 0.7, "film's_largest_move_Å": 2.7, "lesser_sites_passed": 1}, {"top_eV": 2.13, "neighbours_at_the_top_Å": "H 2.06, Si 2.65", "next_site_eV": 0.75, "guest_moves_Å": 4.1, "film's_largest_move_Å": 2.5}, {"top_eV": 1.92, "neighbours_at_the_top_Å": "H 1.92", "next_site_eV": 0.83, "neighbours_there_Å": "none (the nearest is H at 2.24)", "guest_moves_Å": 6.8, "film's_largest_move_Å": 0.4}, {"top_eV": 1.35, "top_is": "a site with next to no barrier beside it", "neighbours_at_the_top_Å": "H 2.10", "next_site_eV": 1.02, "neighbours_there_Å": "none (the nearest is H at 2.14)", "guest_moves_Å": 4.4, "film's_largest_move_Å": 0.5, "lesser_sites_passed": 2}, {"top_eV": 1.28, "neighbours_at_the_top_Å": "none (the nearest is H at 2.13)", "next_site_eV": 1.24, "neighbours_there_Å": "H 2.11, Si 2.88", "guest_moves_Å": 2.0, "film's_largest_move_Å": 0.7}], "film's_bonds_changed_at_the_end": {"made": {"Si–C": 1}}, "lasting_change_in_the_film_eV": 0.0}}, "cell 3": {"search": "5 paths that a learned potential proposed, 170 pulls (4 of them drawing together atoms of the film that had lost a bond) and 21 bands met 92 sites and 27 converged saddles, in 11,352 force calls, of which the last 7,383 gained little or nothing.", "barrier_eV": {"r²SCAN+rVV10": 2.83, "PBEsol": 2.54, "HSE06": 2.89, "DD-PBE0": 2.9}, "r²SCAN": {"lowest_site": {"film's_bonds_changed": {"broken": {"C–H": 1}}, "neighbours_Å": "H 1.51, C 1.92", "cell's_moment_μB": 0, "film's_strain_energy_eV": 4.62}, "highest_top": {"distance_from_the_lowest_site_Å": 1.1, "film's_bonds_changed_since_then": {"broken": {"C–H": 1}, "made": {"H–H": 1}}, "neighbours_Å": "H 1.63, H 1.65, C 1.89", "cell's_moment_μB": 0, "lowest_empty_level": {"over_the_film's_valence_edge_eV": 2.4, "share_on_the_guest": 0.28}, "film's_strain_energy_eV": 4.95, "atoms_within_3.6_Å_of_the_guest_xyz": "H -0.99 -1.29 -0.19; H -1.30 -0.66 -0.77; C 1.86 0.27 0.21; C 0.21 -2.19 1.06; Si 1.80 -1.27 1.40; H 2.25 1.20 0.60; Si 2.55 -0.42 -1.38; H -2.61 0.37 1.47; H -2.65 1.45 0.06; H -0.06 1.59 2.65; C 1.76 -2.13 -1.48; H -0.91 2.67 1.56; Si 0.60 -3.18 -0.43; H -1.62 -1.12 2.65; H -2.88 -1.36 -1.06; H 1.19 2.93 -1.21; C -3.24 0.76 0.67; H 1.84 -0.74 2.79; H -0.03 -0.19 -3.51"}, "hops": [{"neighbours_at_the_top_Å": "H 1.63, H 1.65, C 1.89", "next_site_eV": 1.39, "neighbours_there_Å": "C 2.04, C 2.07, H 2.08", "guest_moves_Å": 1.8, "film's_largest_move_Å": 3.9}, {"top_eV": 2.28, "neighbours_at_the_top_Å": "H 1.68, H 1.78, C 2.00, H 2.12", "next_site_eV": 0.04, "neighbours_there_Å": "H 1.53, H 1.94, C 2.01", "guest_moves_Å": 0.5, "film's_largest_move_Å": 2.9}, {"top_eV": 2.38, "neighbours_at_the_top_Å": "H 1.55, H 1.73", "next_site_eV": 0.24, "neighbours_there_Å": "none (the nearest is H at 2.53)", "guest_moves_Å": 2.1, "film's_largest_move_Å": 2.5}, {"top_eV": 0.63, "neighbours_at_the_top_Å": "none (the nearest is H at 2.15)", "next_site_eV": 0.34, "neighbours_there_Å": "none (the nearest is H at 2.39)", "guest_moves_Å": 4.1, "film's_largest_move_Å": 1.3}, {"top_eV": 1.82, "neighbours_at_the_top_Å": "H 1.80, Si 2.44", "next_site_eV": 1.39, "neighbours_there_Å": "H 1.83, C 2.09, C 2.10, Si 2.21, Si 2.42", "guest_moves_Å": 6.2, "film's_largest_move_Å": 1.3, "lesser_sites_passed": 1}], "film's_bonds_changed_at_the_end": {"broken": {"Si–C": 1}, "made": {"C–H": 1}}, "lasting_change_in_the_film_eV": 0.0}}}, "run_times": ["further relaxations at one charge, in r²SCAN at the searches' cutoff, in our DFT code, 3 runs (145 atoms): 583 to 771 s each on 8 vCPUs (AMD EPYC).", "a stretch of the search for hops, in r²SCAN at the searches' cutoff, in our DFT code, 3 runs (145 atoms): 3,348 to 4,651 s each on 8 vCPUs (AMD EPYC).", "searches for saddles and their ends with a learned potential, and not DFT, 6 runs (145 atoms): 133 to 254 s each on one shared H100.", "saddles from proposed paths, in r²SCAN at the searches' cutoff, in our DFT code, 3 runs (145 atoms): 396 to 3,439 s each on 8 vCPUs (AMD EPYC, Intel Xeon).", "a stretch of the search for hops, in r²SCAN at the searches' cutoff, in our DFT code, 4 runs (145 atoms): 3,700 to 7,432 s each on 16 vCPUs (AMD EPYC, AMD EPYC 9755).", "single points in r²SCAN, with the search for lower states, in our DFT code, 8 runs (144 to 145 atoms): 150 to 570 s each on 8 vCPUs (AMD EPYC, AMD EPYC 9755, Intel Xeon).", "single points in r²SCAN, then r²SCAN+rVV10, then PBEsol, with the search for lower states, in our DFT code, 8 runs (145 atoms): 62 to 288 s each on 8 vCPUs (AMD EPYC, AMD EPYC 9755, Intel Xeon).", "single points in HSE06, then DD-PBE0, with the search for lower states, in our DFT code, 6 runs (145 atoms): 13 to 25 s each on one H100.", "single points in HSE06, then DD-PBE0, with the search for lower states, in our DFT code, 2 runs (145 atoms): 164 to 202 s each on 16 vCPUs (AMD EPYC 9755, Intel Xeon).", "relaxations of the film with the guest taken out, in r²SCAN at the searches' cutoff, in our DFT code, 3 runs (144 atoms): 458 to 500 s each on 4 vCPUs (Intel Xeon).", "bands that could complete a lower chain, in r²SCAN at the searches' cutoff, in our DFT code (145 atoms): 59 s on one H100."]}